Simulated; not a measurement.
{"formula": "InBO3", "space_group": "R-3c", "property": "large polarons", "method": {"name": "r²SCAN, by Fröhlich's model and Feynman's solution of it, from the band masses, the Born charges and the vibrations at Γ", "program": "dft", "known_error": "In our tests on six simple semiconductors and halides, the electrons' coupling lay within 20% of the value that follows from measurements in five (listed by Devreese, arXiv:cond-mat/0004497) and was half of it in CuCl (whose measured phonon we took from memory), and holes, edges of d or f bands and compounds of Pb, Bi or Po weren't tested."}, "notes": ["Spin–orbit coupling is left out. Where the edge is made of the p, d or f levels of In, it can change a mass severalfold, and the other values change with the mass.", "Masses are in electron masses, at the polar phonons' energy from each band edge, and α is the Fröhlich coupling. The model leaves out short-range forces, which can trap a carrier whatever its α.", "Here k is in the reciprocal vectors of the cell that is given.", "The remaining notes are on the crystal's structure and ground state.", "The gap in r²SCAN is typically 20 to 30% too narrow, by our tests."], "caution": "Some of these results are doubtful; see the notes after them.", "structure": {"cell": {"a": 4.841, "c": 15.513}, "sites": [["In", "6b", 0, 0, 0], ["B", "6a", 0, 0, 0.25], ["O", "18e", 0.2844, 0, 0.25]], "relaxed_in": "r²SCAN", "starting_structure": "a measured one from the Crystallography Open Database"}, "values": {"electron_frohlich_coupling": 1.97, "electron_polaron_binding_meV": 126, "electron_polaron_mass_m_e": 0.65, "hole_frohlich_coupling": 4.51, "hole_polaron_binding_meV": 298, "hole_polaron_mass_m_e": null, "mean_longitudinal_polar_phonon_meV": 62}, "ground_state": {"method": "r²SCAN", "program": "dft", "energy_above_hull_meV_per_atom": 0, "magnetic_order": "none"}, "notes_on_the_results": {"notes": ["ε∞ is 3.42 and ε₀ is 9.45, and 1/ε∞ − 1/ε₀, as a mean over directions, is 0.187. The longitudinal polar modes that screen most lie between 30 and 171 meV. One mean stands for them only roughly.", "Electrons, at Γ: the conductivity mass is 0.45, and α uses ⟨√m⟩² = 0.45. Summed over the polar modes, α is 1.97, and with a mean phonon of 62 meV the length √(ħ/2mω) is 11.6 Å. The polaron is bound by 126 meV, and its mass is 0.65.", "Holes, at the zone-boundary point k = (0, 0.5, 1): the conductivity mass is 1.6, and α uses ⟨√m⟩² = 2.4. Summed over the polar modes, α is 4.51, and with a mean phonon of 62 meV the length √(ħ/2mω) is 5.1 Å. The polaron is bound by 298 meV, and its mass is 14. With the band's anisotropy, the coupling is taken to add to the polaron's mass as α = 6.38 would in a round band. By direction and band, the masses run from about 0.65 to 7.1 or more, so one mass stands for them only roughly. The polaron's mass counts as no value, since at so strong a coupling it rises steeply with any error in α, and the carrier may trap itself."]}, "run_times": {"this_property": ["r²SCAN DFPT Γ-point phonons, permittivity and Born charges with their ground state (10 atoms, 108 k-points, 144-point k-mesh for the field's response in a reduced basis): 1.8 min on 16 vCPUs (AMD EPYC).", "r²SCAN single point with band energies, 2 runs (10 atoms, 108 k-points): 4 s (bands at 56 k-points) and 5 s (bands at 98 k-points) on 4 vCPUs (AMD EPYC).", "Together these used 30 vCPU-minutes."]}}